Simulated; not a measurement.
{"formula": "CuSnF6", "space_group": "P-1", "property": "band gap and magnetic moments under pressure", "method": {"name": "r²SCAN, from cells of slightly less and more volume with the shape and atoms relaxed, at 0 K", "program": "dft", "known_error": "In our tests of r²SCAN on nine mostly stiff crystals without moments, the gap's dE/d ln V was on average 1.0 eV from the measured one and its dE/dP 7 meV per GPa, though a soft crystal's error per GPa can be many times that, and those tests say nothing of a magnet's slopes."}, "notes": ["The slopes leave out spin–orbit coupling, which can change them.", "The remaining notes are on the crystal's structure and ground state.", "r²SCAN can choose the wrong magnetic order, or give one to a crystal that really has none."], "caution": "Some of these results are doubtful; see the notes after them.", "structure": {"cell": {"a": 5.024, "b": 5.081, "c": 5.405, "alpha": 63.18, "beta": 89.67, "gamma": 62.09}, "sites": [["Cu", "1a", 0, 0, 0], ["Sn", "1f", 0.5, 0, 0.5], ["F", "2i", 0.1216, 0.1245, 0.2482], ["F", "2i", 0.2431, 0.1372, 0.7515], ["F", "2i", 0.4059, 0.4702, 0.2645]], "relaxed_in": "r²SCAN", "starting_structure": "a calculated one from the Materials Project"}, "values": {"gap_slope_with_pressure_meV_per_GPa": -15.7, "gap_slope_with_log_volume_eV": 0.36, "least_direct_gap_slope_with_log_volume_eV": 0.37, "log_moment_slope_with_log_volume": -0.06, "hydrostatic_bulk_modulus_GPa": 23.1}, "ground_state": {"method": "r²SCAN", "program": "dft", "energy_above_hull_meV_per_atom": 0, "band_gap_eV": 1.21, "band_gap_with_spin_orbit_eV": 1.21, "magnetic_order": "antiferromagnetic", "kind_of_order_is_decided_in_this_method": false}, "notes_on_the_results": {"notes": ["With 2% less and more volume (steps of 0.02 in ln V), and the shape and atoms relaxed, in the same magnetic order, the pressure changes by +0.50 and −0.42 GPa, which is a bulk modulus of 23.1 GPa. Each 1% of volume changes a by 0.46%, b by 0.60% and c by 0.10%, and the angles too.", "The r²SCAN gap changes by −7 meV when squeezed and by +7 meV when stretched, so dE/d ln V is 0.36 eV and dE/dP is −15.7 meV per GPa.", "The least direct gap changes by −8 meV when squeezed and by +7 meV when stretched, so its dE/d ln V is 0.37 eV and its dE/dP is −16.1 meV per GPa.", "The integral of the spin density's size, which is 0.13 μB per atom, changes by +0.11% when squeezed and by −0.12% when stretched, so d ln m/d ln V is −0.06.", "A slope of under 1 eV in the volume is within the method's error, so even its sign is unsure.", "The remaining notes are on the crystal's structure and ground state.", "The crystal's relaxation began in space group R-3 with 8 atoms in the primitive cell, and didn't keep that symmetry.", "The magnetic order is undecided, since the lowest states are too close to rank with confidence.", "Without a U, the gap in r²SCAN of a compound with moments on an open d shell can be several times too narrow."]}, "run_times": {"this_property": ["r²SCAN relaxation in a fixed cell, 11 runs (16 atoms, 200 k-points, spin-polarised): from 28 s (1 step) to 84 s (5 steps) on 16 vCPUs (AMD EPYC), summing to 9.9 min.", "r²SCAN single point with band energies, 3 runs (16 atoms, 200 k-points, bands at 95 k-points, spin-polarised): 26 to 29 s each on 16 vCPUs (AMD EPYC), summing to 82 s.", "Together these used 3.0 vCPU-hours."]}}